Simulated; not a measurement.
{"formula": "Ca6InO8", "space_group": "Fm-3m", "property": "surface energy and work function", "of": {"face": "(1 1 1)", "terminations": ["3 O, with Ca3In at 1.26 Å beneath it as cut", "O, with 3 Ca at 1.38 Å beneath it as cut"]}, "method": {"name": "r²SCAN on a slab", "program": "dft", "known_error": "In our r²SCAN tests on four faces of Fe and Ni, work functions were 0.25 to 1.0 eV too low, and Fe's mean surface energy matched measurement; other magnets' are untested."}, "notes": ["The slab was started in the crystal's magnetic order, and no other was tried at the face.", "The surface stress is rough: in our test on one face of a metal, it went from 0.8 to 1.9 N/m with the mesh and the thickness.", "The cut parts a slightly buckled plane of atoms, and a face that ends in the whole plane can have very different values.", "The cut breaks 22.8 Ca–O (2.38 to 2.39 Å) bonds per nm², for the two new faces together.", "The slab's two sides differ, so its energy and stress are their means, and any pair of numbers is in the order of the terminations.", "The slab is bare and stoichiometric. A learned potential (PET-OMat) chose its cut and starting positions, from which r²SCAN relaxed it, with its middle held. A reconstruction may have been missed, and no other thickness was tried.", "The remaining notes are on the crystal's structure and ground state.", "r²SCAN can give a metal moments that are too large, or that the real one lacks, and can choose the wrong order."], "caution": "The crystal's structure or ground state is in some doubt; see the notes after the results.", "structure": {"cell": {"a": 9.539}, "sites": [["Ca", "24d", 0, 0.25, 0.25], ["In", "4a", 0, 0, 0], ["O", "8c", 0.25, 0.25, 0.25], ["O", "24e", 0.2278, 0, 0]], "relaxed_in": "r²SCAN", "starting_structure": "a calculated one from the Alexandria database", "slab": {"atoms": 30, "thickness_A": 11.0, "surface_cell": {"a": 6.75, "b": 6.75, "gamma": 120.0}}}, "values": {"mean_surface_energy_J_per_m2": 1.58, "work_function_eV": [6.62, 3.81], "mean_tensile_surface_stress_averaged_over_directions_N_per_m": -1.4, "outer_atoms_move_out_from_slab_middle_A": [{"O": -0.25}, {"O": -0.27}]}, "ground_state": {"method": "r²SCAN", "program": "dft", "energy_above_hull_meV_per_atom": 80, "magnetic_order": "ferromagnetic", "kind_of_order_is_decided_in_this_method": false}, "notes_on_the_results": {"notes": ["Another cut of this face gives 1.55 J/m².", "The remaining notes are on the crystal's structure and ground state.", "The magnetic order is undecided, since the lowest states are too close to rank with confidence.", "The ground state's Fermi level lies about 0.2 eV below a gap of about 3.8 eV, with 1 hole between them for every 15 atoms. The crystal's carriers and moments are those of holes in its anions' p bands. A functional without exact exchange spreads such holes too far, and so can a hybrid on the same symmetric structure. A real crystal would probably trap them, on single anions or in bonds between two, and not be a magnetic metal."]}, "run_times": {"this_property": ["The learned potential PET-OMat, first guess at the structure, which DFT may not use (15 atoms): 9 s on 4 vCPUs (AMD EPYC).", "The learned potential PET-OMat, screening and relaxations of candidate slabs, 3 runs (at most 96 atoms): from 53 s (1 face) to 2.8 min (7 faces) on 16 vCPUs (AMD EPYC), summing to 4.7 min.", "r²SCAN relaxation in a fixed cell, 4 runs (spin-polarised, cell with vacuum): from 56 s (30 atoms, 36 k-points, 5 steps) to 4.7 min (60 atoms, 24 k-points, 6 steps) on 16 vCPUs (AMD EPYC), summing to 9.6 min.", "r²SCAN single point, 2 runs (spin-polarised): 6.1 min (45 atoms, 81 k-points, cell with vacuum) and 7.0 min (15 atoms, 1,134 k-points) on 4 vCPUs (Intel Xeon).", "r²SCAN single point, 6 runs (spin-polarised): from 49 s (30 atoms, 81 k-points, cell with vacuum) to 5.0 min (60 atoms, 45 k-points, cell with vacuum) on 16 vCPUs (AMD EPYC), summing to 15 min.", "Together these used 8.7 vCPU-hours.", "These runs were for 4 cuts of its faces together."]}}